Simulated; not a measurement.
{"formula": "Ba3Sc2O5S", "space_group": "P4/mmm", "property": "refractive index and optical absorption", "method": {"name": "r²SCAN by independent particles, moved to HSE06's gap, without excitons, local fields, phonons or spin–orbit coupling", "program": "dft", "known_error": "In our tests on 54 crystals with direct gaps over 1.2 eV, it missed the refractive index measured below the gap by 3% on average, while Abbe numbers were about a quarter too high, and absorption near the edge was often only half the measured."}, "notes": ["The onsets share the error of HSE06's gap. In our tests on 150 semiconductors to which it gave 1 to 4 eV, HSE06 missed the measured gap by 0.3 eV on average, and was up to about 1 eV too narrow in ionic ones.", "The remaining notes are on the crystal's structure and ground state.", "The gap in r²SCAN is typically 20 to 30% too narrow, by our tests."], "caution": "Some of these results are doubtful; see the notes after them.", "values": {"refractive_index_at_long_wavelengths": 2.07, "electronic_permittivity": 4.3, "refractive_index_at_589_nm": 2.13, "refractive_index_at_589_nm_by_polarisation": {"across c": 2.12, "along c": 2.16}, "birefringence_at_long_wavelengths": 0.028, "birefringence_at_589_nm": 0.036, "abbe_number": 26, "onset_of_direct_absorption_at_1_per_μm_eV": 4.41, "onset_above_band_gap_eV": 0.58, "onset_of_direct_absorption_at_10_per_μm_eV": 5.01, "direct_absorption_at_589_nm_per_μm": 0, "efficiency_of_an_ideal_solar_cell_0.5_μm_thick_by_direct_absorption_percent": 0.0}, "structure": {"cell": {"a": 4.145, "c": 11.433}, "sites": [["Ba", "1a", 0, 0, 0], ["Ba", "2g", 0, 0, 0.3479], ["Sc", "2h", 0.5, 0.5, 0.1733], ["O", "1c", 0.5, 0.5, 0], ["O", "4i", 0, 0.5, 0.1979], ["S", "1d", 0.5, 0.5, 0.5]], "relaxed_in": "r²SCAN", "starting_structure": "a calculated one, made by putting other elements into a structure from the Materials Project or the Crystallography Open Database and relaxing it with the learned potential PET-OMat"}, "ground_state": {"method": "r²SCAN", "program": "dft", "energy_above_hull_meV_per_atom": 0, "magnetic_order": "none"}, "notes_on_the_results": {"notes": ["Every transition is moved up by 0.64 eV, which makes the least direct gap 3.97 eV, as in HSE06. The band gap in HSE06 is 3.83 eV, and without phonons nothing is absorbed between the two.", "The transition across r²SCAN's least direct gap, at Γ, is forbidden or nearly so: its Kane energy 2|p|²/m is under 0.01 eV. The first transition at that point whose mean Kane energy is 1 eV or more lies 0.33 eV higher.", "Direct absorption that is under 1 per μm, but can still matter in a thick piece, begins at the least direct gap of 3.97 eV.", "Some polarisation reaches 1 per μm at 4.36 eV, and at 4.67 eV all of them do, a spread of 0.31 eV. By axis, it is first reached at 4.36 eV across c and 4.67 eV along c.", "Up to 11 eV, the mean ε₂, smoothed, has peaks of 4.3 at 5.4 eV and 7.0 at 6.7 eV.", "Spin–orbit coupling, which is left out, narrows the band gap by 0.05 eV, and may move the onsets by as much."]}, "run_times": {"this_property": ["HSE06 single point with band energies (11 atoms, 36 k-points, bands at 3 k-points): 11 s on 16 vCPUs (AMD EPYC).", "r²SCAN single point with independent-particle optics, 2 runs (11 atoms, 100 k-points): 6 s (1 k-point for the optics, 45 empty bands) and 1.9 min (65 empty bands) on 4 vCPUs (AMD EPYC).", "Together these used 11 vCPU-minutes."]}}